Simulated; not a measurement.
{"formula": "Cs2VBr4F2", "space_group": "C2/m", "property": "Bader charges", "method": {"name": "r²SCAN+U+rVV10 (U = 1 eV on V), with Bader's analysis of the density", "program": "our DFT code", "known_error": "In our tests on over 100 crystals, our DFT code's and VASP's mean charges of an element differed by 0.01 e in the median, and by about 0.3 e at most, in perchlorates, where our DFT code's match a calculation with all the electrons."}, "notes": ["A Bader charge is not an oxidation state: in a salt it's usually smaller, and in an alloy it also counts how the atoms share the space.", "Our own script averages the atoms' charges, and gives any maximum of the density on a bond between two like atoms of a non-metal or metalloid to those atoms.", "The remaining notes are on the crystal's structure and ground state.", "In our tests on five chlorides and bromides, the gap in r²SCAN with a U was up to 1.5 eV too narrow. We have tested no fluoride, whose gap may be several eV too narrow.", "r²SCAN+U+rVV10 can choose the wrong magnetic order, or give one to a crystal that really has none.", "A U can give moments to a compound with one d electron that really has none, as it does the metal SrVO₃, and VO₂, whose ions really pair."], "caution": "The crystal's structure or ground state is in some doubt; see the notes after the results.", "structure": {"cell": {"a": 12.028, "b": 7.513, "c": 5.944, "beta": 102.71}, "sites": [["Cs", "4i", 0.3302, 0, 0.6609], ["V", "2a", 0, 0, 0], ["Br", "8j", 0.0945, 0.2384, 0.8101], ["F", "4i", 0.119, 0, 0.239]], "relaxed_in": "r²SCAN+U+rVV10 (U = 1 eV on V)", "starting_structure": "a calculated one from the Alexandria database"}, "values": {"mean_charges_e": {"Cs": 0.87, "V": 2.04, "Br": -0.61, "F": -0.66}, "mean_basin_volumes_Å3": {"Cs": 36.9, "V": 8.3, "Br": 36.5, "F": 17.0}}, "ground_state": {"method": "r²SCAN+U+rVV10", "program": "our DFT code", "energy_above_hull_meV_per_atom": 32, "magnetic_order": "antiferromagnetic", "kind_of_order_is_decided_in_this_method": false}, "notes_on_the_results": {"notes": ["The remaining notes are on the crystal's structure and ground state.", "The magnetic order is undecided, since the lowest states are too close to rank with confidence."]}, "run_times": {"this_property": ["Our DFT code, r²SCAN+U+rVV10 single point with Bader charges (18 atoms, 120 k-points, spin-polarised): 36 s on 16 vCPUs (AMD EPYC)."]}}